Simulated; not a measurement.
{"formula": "La2ZnIn2", "space_group": "C2/m", "property": "magnetic ground state among collinear orders", "method": {"name": "r²SCAN", "program": "dft", "known_error": "On metals with no moment on V to Ni or in an f shell in our tests, it told rightly whether a magnet has a net moment or is an antiferromagnet in 4 of 7, gave moments to 7 of 18 that have no magnetic order, and made weak magnets' moments several times too large. Its competing phases and elements may have used any of our builds. Put on one zero, their energies agreed within 0.13 meV per atom in nine of ten, but about one magnetic run in fifty ended in another state."}, "notes": ["The moments are spins alone, and a site's is that within a sphere whose radius is about 0.4 of its atom's shortest bond.", "A label such as La1 counts that element's sites, in the structure's order.", "The polarisation is averaged over about 0.1 eV."], "caution": "Some of these results are doubtful; see the notes after them.", "structure": {"cell": {"a": 11.498, "b": 4.836, "c": 11.52, "beta": 117.84}, "sites": [["La", "4i", 0.0226, 0, 0.3377], ["La", "4i", 0.1801, 0, 0.0928], ["Zn", "4i", 0.2732, 0, 0.6525], ["In", "4i", 0.3539, 0, 0.434], ["In", "4i", 0.4876, 0, 0.1254]], "relaxed_in": "r²SCAN", "starting_structure": "a calculated one from the Alexandria database"}, "values": {"magnetic_order": "ferromagnetic", "kind_of_order_is_decided_in_this_method": false, "net_moment_μB_per_formula_unit": 0.41, "magnetisation_T": 0.034, "site_moments_μB": {"La1": 0.05, "La2": 0.11}, "spin_polarisation_at_fermi_level_percent": 33, "list_of_orders": [{"order": "parallel spins", "energy_meV_per_magnetic_atom": 0}, {"order": "no moments", "energy_meV_per_magnetic_atom": 21}]}, "ground_state": {"method": "r²SCAN", "program": "dft", "energy_above_hull_meV_per_atom": 26}, "notes_on_the_results": {"notes": ["By their coarse meshes of k-points, the list's energies can be several meV off.", "The magnetic order is undecided, since a rougher run with opposed spins, which are slight within the atomic spheres, ended near or below parallel spins and wasn't followed up. The values are for the lowest of the other states. DFT often gives a metal weak moments that the real one lacks, so this one's may not be real.", "No state is clearly lower than this one, of those found from seven collinear starts. The list's distances and energies, per magnetic atom, are from rougher runs with fewer k-points, on the structure relaxed from parallel spins. With the two compared states relaxed and with the full k-points, the best other state lies 14.4 meV per magnetic atom higher. Most of the moment lies outside the spheres of the atoms that count as magnetic, so these energies aren't couplings between those atoms' spins. One rougher run, whose opposed spins are slight within the atomic spheres, ended 0.5 meV per magnetic atom below parallel spins, and isn't counted among the other states. So parallel spins may lead by less or not at all. The atoms that count as magnetic here are half of the La."]}}